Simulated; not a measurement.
{"formula": "Tl2MnTeO6", "space_group": "P-31c", "property": "altermagnetism and spin splitting", "method": {"name": "r²SCAN+U+rVV10 (U = 1.7 eV on Mn)", "program": "dft", "known_error": "Its classing of a given order agreed with a second analysis for all 137 antiferromagnets in our tests, so it is as sure as the calculated order and structure."}, "notes": ["These values belong to the calculated collinear order, which may well not be the real one, and another order would have others.", "The values leave out spin–orbit coupling.", "The remaining notes are on the crystal's structure and ground state.", "In our tests on oxides, the gap in r²SCAN with a U missed measured ones by 0.5 eV on average, and was about as often too wide as too narrow.", "r²SCAN+U+rVV10 can choose the wrong magnetic order, or give one to a crystal that really has none."], "values": {"is_altermagnet": false, "largest_spin_moment_within_a_sphere_μB": 2.63}, "structure": {"cell": {"a": 5.101, "c": 14.402}, "sites": [["Tl", "4f", "1/3", "2/3", 0.5668], ["Mn", "2c", "1/3", "2/3", 0.25], ["Te", "2a", 0, 0, 0.25], ["O", "12i", 0.0484, 0.3369, 0.1757]], "relaxed_in": "r²SCAN+U+rVV10 (U = 1.7 eV on Mn)", "starting_structure": "a guess, made by putting other elements into another crystal's structure, and relaxing or resizing it with learned potentials"}, "ground_state": {"method": "r²SCAN+U+rVV10", "program": "dft", "energy_above_hull_meV_per_atom": 0, "magnetic_order": "antiferromagnetic"}, "notes_on_the_results": {"notes": ["In the calculated order, spins are opposed in 2/3 of the Mn–Mn pairs at 5.10 Å. The real crystal's pattern can be another.", "It isn't an altermagnet, since a translation takes one spin's atoms to the other's, which makes the two spins' bands the same at every k-point. None of the orders that were searched is one."]}}